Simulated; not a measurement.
{"formula": "ThFe4Al8", "space_group": "I4/mmm", "property": "plasma frequency and Fermi velocity", "method": {"name": "r²SCAN", "program": "The DFT code and BoltzTraP2 26.3.1", "known_error": "In our tests on 28 metals, its plasma frequencies missed the measured ones by 13% in the median and were mostly too high, most of all in the magnets Fe and FeSn, at 1.7 and 2.6 times the measured."}, "notes": ["BoltzTraP2 interpolated the bands from 1323 irreducible k-points. The sums over the Fermi surface are at 300 K, without spin–orbit coupling. The plasma frequency is Drude's, unscreened. All electrons are taken to have one mean free path λ, which isn't calculated. Correlations that make electrons heavier are left out.", "These are the figures of the magnetic order that is given, and can change much with that order.", "The remaining notes are on the crystal's structure and ground state.", "r²SCAN can give a metal moments that are too large, or that the real one lacks, and can choose the wrong order."], "structure": {"cell": {"a": 8.841, "c": 5.008}, "sites": [["Th", "2a", 0, 0, 0], ["Fe", "8f", 0.25, 0.25, 0.25], ["Al", "8i", 0.3477, 0, 0], ["Al", "8j", 0.275, 0.5, 0]], "relaxed_in": "r²SCAN", "starting_structure": "a calculated one from the Materials Project"}, "values": {"plasma_frequency_eV": 2.59, "rms_fermi_velocity_1e5_m_per_s": 2.78, "resistivity_times_mean_free_path_1e-16_ohm_m2": 22.0, "lowest_plasma_frequency_eV": 2.35, "highest_plasma_frequency_eV": 3.01, "resistivity_times_mean_free_path_along_best_axis_1e-16_ohm_m2": 16.6, "resistivity_times_mean_free_path_along_worst_axis_1e-16_ohm_m2": 26.2}, "ground_state": {"method": "r²SCAN", "program": "dft", "energy_above_hull_meV_per_atom": 0, "magnetic_order": "antiferromagnetic"}, "notes_on_the_results": {"notes": ["The plasma frequency is 2.35 eV in the ab plane and 3.01 along c, with a root mean square of 2.59. On their own k-mesh, these sums have 0.50 states per eV and atom at the Fermi level.", "The resistivity times λ is 26.2 × 10⁻¹⁶ Ω m² in the ab plane and 16.6 along c, with a harmonic mean of 22.0."]}, "run_times": {"this_property": ["r²SCAN single point with band energies, 8 runs (13 atoms, 500 k-points, spin-polarised): from 18 s (bands at 71 k-points) to 41 s (bands at 662 k-points) on 16 vCPUs (AMD EPYC), summing to 4.5 min.", "BoltzTraP2, band interpolation and Boltzmann transport, 4 runs (13 atoms): from 4 s (12 bands, 71 irreducible k-points) to 17 s (14 bands, 1,323 irreducible k-points) on 4 vCPUs (AMD EPYC), summing to 32 s.", "Together these used 74 vCPU-minutes."]}}